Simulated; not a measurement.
{"material": "amorphous SiO₂/largely crystalline HfO₂ with an oxide layer of 75% Li and 25% Na", "family": "dipole layers between amorphous silica and largely crystalline hafnia", "design": {"dopant": "Li", "codopant": "Na", "share": 25}, "added_cations_1e14_per_cm2": {"Li": 5.44, "Na": 1.81}, "method": "Learned potentials made this structure. NEP89 quenched the two films, and PET-MAD relaxed them, and then, with every mass set to 25 u, melted the middle of the stack at 5000 K, held it at 3200 K for 4.5 ps, cooled it to 1400 K in 9 ps and then to 100 K, and relaxed it. r²SCAN at 500 eV (PAW, Γ point, dipole correction) then relaxed it for up to 12 steps, towards 0.12 eV/Å. Atoms tagged 0 stayed where the potentials put them, and those tagged 2 moved as one body. The undoped stacks' and crystalline oxides' values were calculated beforehand in the DFT code, with the same PAW files. A threshold shift is the vacuum step of a blank, which is the same stack with a layer of HfO₂, less this stack's.", "check_against_measurements": "This method missed its check: for six elements, differences between mean shifts were 0.32 V off, where 0.25 was allowed and predicting no change gives 0.44. That supports a large change's direction, and not its size. The other quantities are unchecked. No measured shift was compared for Li. No measured shift was compared for Na.", "limits": "There is no silicon channel, gate metal or fixed charge, and the layer was put at the interface by hand. The potentials have no explicit long-range electrostatics. PET-MAD's energies favour large dipoles more than r²SCAN's do, so it probably exaggerates differences between layers. The slab's free faces can set its gap. The melt's height is fixed by an assumed volume for each oxide, which the added thickness mostly repeats.", "note": "This is one small glass. Its step scatters from glass to glass by 0.6 to 1.2 V, depending on the layer, so only the mean of many is a prediction. A state's shares are as the DFT code divides it among the atoms, and another division would give other shares.", "zero_of_the_shifts": "The blank only adds HfO₂ to HfO₂, which should shift nothing, yet its vacuum step lies 0.26 ± 0.05 V from that of the stack with no layer, for an unknown cause. So the zero of these shifts is unsure by about that much, and those from the blank were mostly more negative than the measured ones.", "threshold_shift_of_all_cells_V": {"mean": -1.028, "standard_error": 0.078, "cells": 127, "mean_from_the_stack_with_no_layer": -0.762}, "r2SCAN": {"vacuum_step_hafnia_less_silica_eV": -0.171, "slab_gap_eV": 4.241, "highest_filled_state_shares": {"O": 0.9, "Si": 0.0, "Hf": 0.05, "Na": 0.01, "Li": 0.04}, "lowest_empty_state_shares": {"O": 0.7, "Si": 0.24, "Hf": 0.03, "Na": 0.01, "Li": 0.02}, "threshold_shift_V": -1.49, "largest_force_left_eV_per_angstrom": 0.298, "dopants": {"Li": {"effective_coordination_number": 3.19, "oxygen_bond_angstrom": 1.942, "share_of_its_oxygens_on_Si": 0.33, "share_of_its_oxygens_on_Hf": 0.89}, "Na": {"effective_coordination_number": 4.24, "oxygen_bond_angstrom": 2.358, "share_of_its_oxygens_on_Si": 0.44, "share_of_its_oxygens_on_Hf": 0.67}}, "Si_O_Si_bridges": 44, "oxygens_on_one_Si": 8, "O_O_bonds": 0}, "structure_from_the_learned_potentials": {"cell_angstrom": [10.5, 10.5, 27.0], "elements": "O O O O O O Si O O O O Si O Si O O O O O O Si Si O O O Si O O Si Si O O Si O O O Si Si O O O Si O Si O Si O O O O O Si Si Si O O Si Si O Si O Si O Si O O O Si O O O Si O Hf Hf O O Hf O Hf Hf O O Hf O O Hf O O O O O Hf Hf Hf O O O O O O Hf O Hf O O O Hf O Hf O Hf Hf Hf O O Hf O O O O O O Hf O O O O O O O O Hf O O O Hf Hf O O Hf Hf O O O Na Li O Li O Li Li Li Li Na O", "tags": "011100101001001010101011100101000010110010110100011001110010010011011101122211221122222221111111222122221222111221111121211112221121122121222111111111111111", "positions_angstrom": [[5.513, 0.102, 5.401], [9.832, 0.58, 9.748], [0.128, 6.504, 12.43], [6.545, 7.036, 9.858], [1.048, 9.253, 6.165], [4.401, 6.578, 8.289], [4.334, 3.611, 9.498], [0.268, 1.223, 5.36], [5.994, 1.102, 12.378], [9.171, 1.807, 7.346], [7.974, 6.078, 5.232], [4.945, 2.274, 12.04], [6.774, 4.021, 6.21], [9.333, 6.546, 7.974], [0.077, 0.923, 12.354], [2.059, 8.61, 8.478], [8.2, 0.183, 11.779], [5.366, 3.629, 8.292], [9.146, 6.508, 9.61], [2.837, 3.448, 8.852], [5.231, 7.62, 9.179], [8.251, 4.642, 6.01], [4.607, 4.873, 10.498], [7.946, 7.234, 12.016], [7.299, 4.946, 11.021], [6.03, 10.327, 8.415], [4.247, 4.987, 6.247], [5.64, 3.661, 12.563], [10.263, 1.562, 8.498], [2.572, 8.49, 10.047], [8.074, 7.434, 7.419], [4.642, 2.486, 5.993], [9.298, 1.867, 5.726], [9.106, 3.44, 5.288], [10.166, 8.983, 11.55], [2.879, 0.58, 5.9], [6.653, 10.398, 11.515], [1.548, 5.999, 11.727], [4.71, 0.629, 7.874], [7.489, 8.835, 5.305], [1.431, 8.514, 13.504], [4.408, 0.924, 6.284], [1.908, 7.211, 10.712], [10.473, 8.09, 12.939], [7.22, 0.104, 7.362], [5.772, 5.007, 11.642], [5.75, 8.758, 8.178], [9.016, 5.047, 7.4], [2.831, 7.26, 6.344], [1.932, 2.092, 10.796], [2.361, 9.94, 10.751], [1.318, 0.357, 6.28], [1.547, 7.996, 7.071], [1.528, 3.367, 9.921], [2.56, 5.532, 12.845], [1.227, 4.715, 10.735], [7.268, 7.373, 5.985], [4.265, 6.544, 6.667], [6.357, 0.131, 9.943], [5.257, 3.793, 6.679], [1.049, 0.831, 7.817], [6.557, 7.639, 12.836], [5.643, 7.14, 6.025], [7.098, 10.354, 5.75], [4.689, 2.32, 10.437], [4.181, 8.292, 10.182], [0.276, 7.023, 7.353], [9.737, 0.029, 11.304], [5.559, 6.357, 12.495], [0.219, 3.013, 9.035], [8.124, 0.929, 5.088], [7.856, 6.439, 10.597], [3.444, 2.27, 16.682], [0.398, 1.889, 21.481], [0.399, 7.144, 21.48], [5.651, 3.042, 21.903], [9.393, 2.942, 14.729], [7.374, 5.816, 17.757], [9.152, 8.293, 21.904], [9.15, 9.729, 20.376], [0.263, 0.698, 17.765], [9.206, 9.827, 18.205], [2.144, 8.291, 21.906], [7.398, 7.145, 21.485], [7.398, 0.639, 19.895], [3.898, 0.639, 19.893], [2.149, 4.478, 20.383], [5.649, 8.293, 21.912], [9.149, 5.851, 21.853], [5.59, 4.783, 18.314], [0.376, 5.008, 16.232], [5.698, 7.115, 17.251], [2.142, 9.063, 15.371], [9.298, 8.772, 16.055], [7.325, 0.47, 17.779], [8.89, 7.164, 17.238], [7.402, 3.366, 20.088], [3.899, 5.891, 19.898], [0.402, 5.882, 19.9], [3.722, 7.833, 15.239], [0.4, 3.356, 20.091], [3.898, 7.142, 21.484], [5.646, 0.601, 21.85], [2.148, 9.726, 20.374], [2.12, 10.377, 18.118], [0.399, 8.606, 20.081], [2.152, 5.849, 21.854], [5.65, 4.482, 20.379], [6.096, 9.01, 12.062], [4.068, 0.737, 17.746], [8.799, 1.797, 17.505], [5.648, 9.73, 20.38], [9.152, 4.48, 20.382], [5.482, 8.641, 16.011], [0.654, 7.868, 16.222], [9.183, 4.815, 18.315], [2.137, 3.723, 16.341], [7.364, 9.708, 16.148], [2.147, 3.038, 21.911], [6.482, 7.885, 14.392], [3.899, 3.364, 20.094], [2.226, 0.276, 14.245], [2.332, 7.253, 17.952], [3.873, 6.053, 17.754], [5.602, 9.778, 18.232], [9.148, 0.599, 21.848], [3.9, 8.613, 20.095], [0.398, 0.632, 19.896], [4.048, 10.115, 16.081], [5.873, 1.746, 17.486], [7.398, 5.892, 19.9], [1.784, 3.074, 14.522], [2.045, 0.672, 12.349], [9.149, 3.041, 21.908], [5.647, 5.851, 21.852], [2.171, 4.732, 18.255], [7.399, 1.895, 21.477], [0.521, 6.355, 17.707], [7.398, 8.613, 20.094], [2.147, 0.596, 21.847], [3.898, 1.891, 21.479], [9.293, 3.515, 16.565], [0.14, 10.352, 15.933], [9.361, 8.32, 14.085], [0.656, 2.51, 17.121], [7.83, 2.308, 13.447], [0.362, 1.692, 14.704], [3.625, 5.098, 16.02], [2.769, 3.75, 13.217], [7.46, 4.437, 16.368], [3.262, 1.641, 14.872], [5.711, 3.493, 16.931], [3.501, 6.195, 14.389], [2.624, 0.838, 9.353], [0.132, 4.699, 13.967], [3.615, 2.004, 12.85]]}, "structure_after_r2SCAN": {"cell_angstrom": [10.5, 10.5, 27.0], "elements": "O O O O O O Si O O O O Si O Si O O O O O O Si Si O O O Si O O Si Si O O Si O O O Si Si O O O Si O Si O Si O O O O O Si Si Si O O Si Si O Si O Si O Si O O O Si O O O Si O Hf Hf O O Hf O Hf Hf O O Hf O O Hf O O O O O Hf Hf Hf O O O O O O Hf O Hf O O O Hf O Hf O Hf Hf Hf O O Hf O O O O O O Hf O O O O O O O O Hf O O O Hf Hf O O Hf Hf O O O Na Li O Li O Li Li Li Li Na O", "tags": "011100101001001010101011100101000010110010110100011001110010010011011101122211221122222221111111222122221222111221111121211112221121122121222111111111111111", "positions_angstrom": [[5.513, 0.102, 5.401], [9.705, 0.586, 9.66], [0.315, 6.606, 12.404], [6.545, 7.009, 9.831], [1.048, 9.253, 6.165], [4.401, 6.578, 8.289], [4.338, 3.612, 9.51], [0.268, 1.223, 5.36], [6.099, 1.1, 12.368], [9.171, 1.807, 7.346], [7.974, 6.078, 5.232], [4.936, 2.184, 12.07], [6.774, 4.021, 6.21], [9.333, 6.546, 7.974], [-0.005, 0.857, 12.257], [2.059, 8.61, 8.478], [8.201, -0.036, 11.721], [5.366, 3.629, 8.292], [9.118, 6.444, 9.6], [2.837, 3.448, 8.852], [5.234, 7.615, 9.179], [8.251, 4.642, 6.01], [4.616, 4.887, 10.485], [7.971, 7.18, 11.98], [7.232, 4.903, 11.047], [6.03, 10.327, 8.415], [4.247, 4.987, 6.247], [5.429, 3.652, 12.604], [10.263, 1.562, 8.498], [2.606, 8.533, 10.017], [8.074, 7.434, 7.419], [4.642, 2.486, 5.993], [9.298, 1.867, 5.726], [9.106, 3.44, 5.288], [10.242, 8.943, 11.207], [2.879, 0.58, 5.9], [6.633, 10.338, 11.5], [1.676, 6.039, 11.637], [4.71, 0.629, 7.874], [7.489, 8.835, 5.305], [1.534, 8.893, 13.132], [4.408, 0.924, 6.284], [1.951, 7.194, 10.562], [10.615, 8.229, 12.675], [7.22, 0.104, 7.362], [5.712, 4.979, 11.706], [5.75, 8.758, 8.178], [9.016, 5.047, 7.4], [2.831, 7.26, 6.344], [1.934, 2.116, 10.903], [2.428, 9.977, 10.704], [1.318, 0.357, 6.28], [1.547, 7.996, 7.071], [1.536, 3.332, 9.957], [2.809, 5.599, 12.629], [1.225, 4.7, 10.767], [7.268, 7.373, 5.985], [4.265, 6.544, 6.667], [6.307, 0.112, 9.948], [5.257, 3.793, 6.679], [1.049, 0.831, 7.817], [6.638, 7.615, 12.848], [5.643, 7.14, 6.025], [7.098, 10.354, 5.75], [4.665, 2.302, 10.45], [4.21, 8.298, 10.186], [0.276, 7.023, 7.353], [9.712, -0.027, 11.166], [5.596, 6.342, 12.59], [0.224, 2.996, 9.067], [8.124, 0.929, 5.088], [7.82, 6.368, 10.58], [3.23, 2.644, 16.33], [0.228, 2.209, 20.991], [0.229, 7.464, 20.989], [5.481, 3.362, 21.412], [9.145, 3.05, 14.354], [7.215, 6.124, 17.303], [8.982, 8.613, 21.414], [8.98, 10.049, 19.885], [0.02, 1.052, 17.249], [8.969, 10.169, 17.771], [1.974, 8.611, 21.415], [7.228, 7.465, 20.994], [7.228, 0.96, 19.404], [3.728, 0.959, 19.402], [1.979, 4.798, 19.892], [5.479, 8.613, 21.422], [8.979, 6.171, 21.362], [5.413, 5.077, 17.822], [0.184, 5.366, 15.696], [5.593, 7.481, 17.033], [2.172, 9.261, 15.603], [9.027, 9.06, 15.576], [7.217, 0.903, 17.329], [8.68, 7.492, 16.822], [7.232, 3.686, 19.598], [3.729, 6.211, 19.407], [0.232, 6.202, 19.41], [3.758, 8.096, 15.088], [0.23, 3.676, 19.6], [3.728, 7.462, 20.994], [5.476, 0.922, 21.359], [1.978, 10.047, 19.884], [1.926, 10.558, 17.403], [0.229, 8.926, 19.591], [1.981, 6.169, 21.364], [5.48, 4.802, 19.888], [6.066, 8.958, 12.081], [3.981, 1.159, 17.303], [8.668, 2.247, 17.23], [5.478, 10.05, 19.89], [8.982, 4.8, 19.891], [5.473, 9.008, 15.791], [0.394, 8.314, 15.926], [9.066, 5.17, 17.83], [1.951, 4.087, 15.798], [7.204, 10.242, 15.61], [1.977, 3.358, 21.42], [6.708, 7.945, 14.405], [3.729, 3.685, 19.603], [1.876, 0.46, 14.44], [2.243, 7.704, 17.282], [3.766, 6.383, 17.25], [5.524, 10.121, 17.754], [8.978, 0.919, 21.358], [3.73, 8.933, 19.605], [0.228, 0.952, 19.406], [4.078, 10.505, 15.682], [5.721, 2.145, 17.036], [7.228, 6.212, 19.41], [1.603, 3.291, 14.056], [1.931, 0.458, 12.487], [8.979, 3.361, 21.417], [5.477, 6.171, 21.362], [1.955, 5.175, 17.732], [7.229, 2.216, 20.987], [0.314, 6.65, 17.233], [7.228, 8.933, 19.603], [1.977, 0.917, 21.356], [3.728, 2.212, 20.988], [9.129, 3.86, 16.078], [-0.528, 10.845, 15.477], [9.413, 8.555, 13.692], [0.513, 2.843, 16.623], [8.127, 1.149, 13.855], [0.23, 1.905, 14.408], [3.585, 5.328, 15.588], [2.696, 3.72, 12.743], [7.315, 4.784, 15.885], [3.137, 1.764, 14.672], [5.476, 3.888, 16.341], [3.732, 6.428, 14.029], [2.936, 0.991, 9.647], [-0.252, 4.569, 13.26], [3.628, 1.71, 12.835]]}, "run_times": ["melt and quench of 2 cells with the learned potential PET-MAD, 64 runs (156 atoms): 2,222 to 4,991 s each on 4 vCPUs (AMD EPYC, Intel Xeon).", "r²SCAN relaxation, 127 runs (156 atoms): 95 to 758 s each on 16 vCPUs (AMD EPYC, Intel Xeon).", "HSE06 single point, 4 runs (156 atoms): 324 to 595 s each on 16 vCPUs (AMD EPYC, Intel Xeon)."]}